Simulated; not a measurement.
{"formula": "K5TlCl6", "space_group": "C2/m", "property": "effective masses", "method": {"name": "r²SCAN+rVV10 without spin–orbit coupling or phonons, as the bare bands' conductivity masses, averaged over each edge's carriers at 300 K", "program": "The DFT code and BoltzTraP2 26.3.1"}, "notes": ["A carrier's mass is the harmonic mean over directions.", "The distance to the next band is the least at one k-point, among the states within 0.1 eV of the edge.", "Spin–orbit coupling on its heavy atoms can change the masses markedly.", "Coordinates of k are in the reciprocal axes of the conventional cell.", "The remaining notes are on the crystal's structure and ground state.", "Without spin–orbit coupling, the gap in r²SCAN+rVV10 of a halide of Tl or Pb is typically about 10% too narrow.", "With spin–orbit coupling a gap in r²SCAN+rVV10 is usually too narrow, so it needn't be nearer the real one than the gap without."], "caution": "Some of these results are doubtful; see the notes after them.", "values": {"electron_mass_mₑ": 1.0, "electron_masses_by_direction_mₑ": {"at 7° from a": 0.82, "along b": 0.84, "at 7° from the normal to the ab plane": 1.9}, "electron_density_of_states_mass_mₑ": 1.0, "effective_density_of_conduction_states_at_300_K_per_cm3": 2.6e+19, "conduction_bottom_at": "zone-boundary point k = (0, 0, 0.5)", "distance_to_the_next_conduction_band_eV": 0.48, "hole_mass_mₑ": 7.2, "hole_masses_by_direction_mₑ": {"at 11° from [101]": 4.1, "at 11° from [10−1]": 7.3, "along b": 27}, "hole_density_of_states_mass_mₑ": 8.1, "effective_density_of_valence_states_at_300_K_per_cm3": 5.7e+20, "valence_top_at": "zone-boundary point k = (0, 0, 0.5)", "distance_to_the_next_valence_band_eV": 0.95}, "structure": {"cell": {"a": 7.668, "b": 13.274, "c": 7.662, "beta": 109.49}, "sites": [["K", "2a", 0, 0, 0], ["K", "4g", 0, 0.3357, 0], ["K", "4h", 0, 0.1672, 0.5], ["Tl", "2d", 0, 0.5, 0.5], ["Cl", "4i", 0.2449, 0, 0.7522], ["Cl", "8j", 0.2458, 0.1695, 0.2463]], "relaxed_in": "r²SCAN+rVV10", "starting_structure": "a calculated one from the Alexandria database"}, "ground_state": {"method": "r²SCAN+rVV10", "program": "dft", "energy_above_hull_meV_per_atom": 6, "magnetic_order": "none"}, "notes_on_the_results": {"on_the_method": {"known_error": "We have no test on bands as narrow as its holes', whose masses depend strongly on the functional, and whose real carriers often hop as small polarons."}}, "run_times": {"this_property": ["r²SCAN+rVV10 single point with band energies, 5 runs (12 atoms, 3×3×3 k-mesh): from 8 s (bands at 52 k-points) to 26 s (bands at 278 k-points) on 16 vCPUs (Intel Xeon), summing to 70 s.", "BoltzTraP2, band interpolation and Boltzmann transport (12 atoms, 4 bands, 427 irreducible k-points): 4 s on 4 vCPUs (AMD EPYC).", "Together these used 19 vCPU-minutes."]}}